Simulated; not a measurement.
{"formula": "Cs2PdSb2", "space_group": "Cmcm", "property": "electronic permittivity and Born charges", "method": {"name": "HSE06 perturbation theory, with the ions held, on the structure from r²SCAN+rVV10", "program": "dft", "known_error": "In our tests of HSE06 on 19 crystals without moments, the electronic permittivity was typically 2% from the measured one, and at worst 35% too low."}, "notes": ["The structure's stability wasn't tested in HSE06.", "The values leave out spin–orbit coupling.", "The remaining notes are on the crystal's structure and ground state.", "Without spin–orbit coupling, a narrow gap in r²SCAN+rVV10 of a compound of Sb, Te, Hg or Tl can be too wide as well as too narrow."], "caution": "Some of these results are doubtful; see the notes after them.", "structure": {"cell": {"a": 7.532, "b": 15.06, "c": 6.772}, "sites": [["Cs", "4c", 0, 0.1988, 0.25], ["Cs", "4c", 0, 0.6036, 0.25], ["Pd", "4a", 0, 0, 0], ["Sb", "8g", 0.1851, 0.8992, 0.25]], "relaxed_in": "r²SCAN+rVV10", "starting_structure": "a calculated one from the Materials Project"}, "values": {"electronic_permittivity": null, "refractive_index": null, "principal_refractive_indices": null, "birefringence": null, "reflectance_below_the_gap": null, "electronic_polarisability_Å3_per_formula_unit": null, "electronic_permittivity_tensor": null, "born_charges_e": null}, "ground_state": {"method": "r²SCAN+rVV10", "program": "dft", "energy_above_hull_meV_per_atom": 0, "magnetic_order": "none"}, "notes_on_the_results": {"notes": ["Those differ slightly, which adds to the error of any difference between the runs, and can by itself fail a check.", "The numbers that follow are only as calculated, and are too unsure to count as results. The response to a field didn't converge with the k-points of our usual mesh, and no finer one was run.", "Electronic permittivity ε∞, with the ions held: 6.53 along a, 6.12 along b and 9.27 along c, with a mean of 7.31. Well below the gap and above the vibrations, the mean gives a refractive index of 2.704, and the birefringence is 0.570.", "Born charges in e, as means over directions: Cs1 +1.33 (principal values +0.82, +1.46 and +1.70), Cs2 +1.43 (principal values +1.11, +1.35 and +1.82), Pd −0.43 (principal values −1.09, −0.59 and +0.38), Sb −1.16 (principal values −2.40, −0.86 and −0.22).", "Where the gap without exact exchange is narrow or closed, as it is here, HSE06's electronic permittivity can be far off."]}, "run_times": {"this_property": ["HSE06 single point (10 atoms, 24 k-points): 25 s on 16 vCPUs (Intel Xeon).", "HSE06 DFPT permittivity and Born charges with their ground state (10 atoms, 24 k-points): 12 min on 32 vCPUs (AMD EPYC).", "r²SCAN DFPT permittivity and Born charges with their ground state (10 atoms, 24 k-points): 89 s on 16 vCPUs (Intel Xeon).", "r²SCAN DFPT permittivity and Born charges with their ground state (10 atoms, 72 k-points, 7×7×7 k-mesh for the density and further k-points of its own for the field's response): 90 s on 16 vCPUs (AMD EPYC).", "Together these used 7.2 vCPU-hours."]}}